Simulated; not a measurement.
{"formula": "Sb", "space_group": "R-3m", "property": "dilute substitutional solute", "of": {"solute": "Cr"}, "method": {"name": "r²SCAN+rVV10 supercell, relaxed in a fixed cell and corrected for its strain", "program": "dft", "known_error": "In pure non-magnetic metals, plain r²SCAN missed 22 measured heats of solution by 0.13 eV on average and up to 0.5, 32 changes of volume by 0.6 Å³ and up to 3.8, with transition metals' the worst, and 18 bindings with a vacancy by 0.07 eV and up to 0.2, and all three heats at saturation were 0.3 to 0.7 eV too high."}, "notes": ["One atom of Cr took the place of one of Sb in a supercell of 50 atoms that repeats every 11.3 Å, and the atoms were relaxed in the fixed cell.", "No site between the atoms was calculated. Each relaxation kept its starting symmetry, so a lower form with less would have been missed. Zero-point motion and the entropy of vibrations are left out.", "The values leave out spin–orbit coupling."], "structure": {"cell": {"a": 4.327, "c": 11.343}, "sites": [["Sb", "6c", 0, 0, 0.2332]], "relaxed_in": "r²SCAN+rVV10", "starting_structure": "a measured one from the Crystallography Open Database"}, "values": {"replaces": "Sb", "heat_of_solution_from_its_element_eV": 0.98, "heat_of_solution_at_saturation_eV": 1.27, "change_of_volume_Å3_per_solute_atom": -18.7, "solute_moment_μB": 3.7}, "ground_state": {"method": "r²SCAN+rVV10", "program": "dft", "energy_above_hull_meV_per_atom": 0, "magnetic_order": "none"}, "notes_on_the_results": {"notes": ["Its heat of solution is 0.98 eV, counted from antiferromagnetic bcc Cr (space group Im-3m). At saturation the heat is 1.27 eV, with a chemical potential, counted from the element at 0 K, of −0.29 eV for Cr, in equilibrium with solid CrSb from the Materials Project. The higher that is, the less dissolves. r²SCAN puts the magnetic metal Cr too low in energy beside many of its compounds, so a heat that is counted from it may be some tenths of an eV too high, above all where the solute loses its moment.", "Relaxing moves the nearest atoms: 6 Sb by 0.10 to 0.26 Å inwards. By the cell's stress and the host's bulk modulus, each atom of Cr would shrink the crystal by 18.7 Å³, or 61% of a mean atom's volume. For the fixed cell's strain, 0.03 eV has been taken off its energy there. For so large a misfit, larger cells changed the heats by up to 0.2 eV in our tests. The Cr has a moment of 3.73 μB. A real solute's may fluctuate or be screened, which this calculation can't show, and its size and heat depend on it."]}, "run_times": {"this_property": ["Choice of a supercell: 4 s on 16 vCPUs (Intel Xeon).", "r²SCAN+rVV10 single point, 3 runs (2 atoms, 3,125 k-points): 6 to 8 s each on 4 vCPUs (Intel Xeon), summing to 21 s.", "r²SCAN+rVV10 single point, 2 runs (50 atoms, spin-polarised): 69 s (3×3×3 k-mesh) and 2.9 min (5×5×5 k-mesh) on 16 vCPUs (AMD EPYC).", "r²SCAN+rVV10 relaxation in a fixed cell, 3 runs (50 atoms, 3×3×3 k-mesh): from 64 s (4 steps) to 2.3 min (10 steps) on 16 vCPUs (AMD EPYC), summing to 5.2 min.", "Together these used 2.5 vCPU-hours.", "Its runs, timed or not, include those on the perfect crystal, but not any shared ones behind its elements' energies and its competing phases."]}}